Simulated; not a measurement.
{"formula": "CsIrF6", "space_group": "P-1", "property": "relaxed structure and formation energy", "method": {"name": "r²SCAN", "program": "our DFT code", "known_error": "On oxides and halides in our tests, it missed measured formation enthalpies by 0.07 eV per atom and volumes by 1% on average. Its competing phases and elements may have used any of our builds. Put on one zero, their energies agreed within 0.13 meV per atom in nine of ten, but about one magnetic run in fifty ended in another state."}, "notes": ["A learned potential took the relaxation's first steps, and DFT finished it. No distortion of lower symmetry was looked for, except any that an order of spins or orbitals brings, so the crystal may be unstable against one.", "The values with spin–orbit coupling rest on a further run, with no atom moved and the spins started along c. All the others leave it out. In our tests on six compounds, our DFT code and VASP differed by 0.01 eV per atom on average in the coupling's effect on the formation energy.", "The hull is built from a list of measured and predicted phases of these elements, in the same method. Most of those were relaxed by a learned potential and then loosely by DFT, which in a few left the potential's cell as it was.", "In our tests the cohesive energies of 22 transition metals missed by 0.4 eV per atom on average, and a compound carries its elements' errors in proportion.", "A label such as F1 counts that element's sites, in the structure's order.", "The formation energy is relative to bcc Cs, fcc Ir and F₂ molecules.", "Its gap is called direct or indirect in the zone of the magnetic cell, which is 4 times as large as the crystal's primitive cell and folds its bands.", "The magnetic orders were compared without spin–orbit coupling, which is strong on Ir, and can change which is lowest.", "r²SCAN can choose the wrong magnetic order, or give one to a crystal that really has none."], "caution": "Some of these results are doubtful; see the notes after them.", "structure": {"cell": {"a": 5.206, "b": 5.231, "c": 5.32, "alpha": 97.32, "beta": 96.11, "gamma": 96.87}, "sites": [["Cs", "1a", 0, 0, 0], ["Ir", "1h", 0.5, 0.5, 0.5], ["F", "2i", 0.1972, 0.586, 0.3212], ["F", "2i", 0.3135, 0.1948, 0.5768], ["F", "2i", 0.4261, 0.6902, 0.8082]], "relaxed_in": "r²SCAN", "before_relaxation": {"source": "a calculated one from the Alexandria database", "space_group": "R-3m", "cell": {"a": 5.828, "c": 16.137}, "sites": [["Cs", "3a", 0, 0, 0], ["Ir", "3b", 0, 0, 0.5], ["F", "18h", 0.1545, 0.8455, 0.4308]]}}, "values": {"formation_energy_eV_per_atom": -2.162, "energy_above_hull_meV_per_atom": 0, "cohesive_energy_eV_per_atom": 3.8, "band_gap_eV": 0.49, "gap_is_direct": true, "least_direct_gap_eV": 0.49, "density_g_per_cm3": 5.15, "volume_Å3_per_atom": 17.69, "magnetic_order": "antiferromagnetic", "kind_of_order_is_decided_in_this_method": false, "net_moment_μB_per_formula_unit": 0.0, "formation_energy_with_spin_orbit_eV_per_atom": -2.192, "band_gap_with_spin_orbit_eV": 0.53, "dimensions_of_bonding": 3, "is_polar": false, "nearest_neighbours_Å": {"Ir–F": 1.88, "Cs–F": 3.08}, "neighbours": {"Cs": "12 F at 3.08 to 3.30 Å [distorted CsF₁₂ cuboctahedron]", "Ir": "6 F (4 at 1.88 and 2 at 1.91 Å) [IrF₆ octahedron]", "F1": "1 Ir at 1.88 Å and 2 Cs at 3.12 and 3.30 Å", "F2": "1 Ir at 1.88 Å and 2 Cs at 3.12 and 3.29 Å", "F3": "1 Ir at 1.91 Å and 2 Cs at 3.08 and 3.22 Å"}, "shortest_distances_of_other_pairs_Å": {"Cs–Ir": 3.98}, "lowest_mixture_of_other_formulas": [{"formula": "Cs2IrF6", "space_group": "P-3m1", "share_of_atoms": 0.562, "formation_energy_eV_per_atom": -2.447, "structure_is_from": "the Materials Project"}, {"formula": "IrF6", "space_group": "Pnma", "share_of_atoms": 0.438, "formation_energy_eV_per_atom": -1.634, "structure_is_from": "the Materials Project"}], "energy_above_that_mixture_meV_per_atom": -71}, "notes_on_the_results": {"notes": ["The lowest orders that were compared lie within 1 meV per magnetic atom of each other, so in this method the crystal would order only below about 10 K, if at all, unless other pairs of spins couple more strongly.", "The crystal's relaxation began in space group R-3m with 8 atoms in the primitive cell, and didn't keep that symmetry.", "Another structure of this formula, one built by analogy with a form of KRhF₆, in space group R-3, lies 1 meV per atom above the crystal, which counts as a tie, and has nearly the same volume.", "The magnetic order is undecided, since the lowest states are too close to rank with confidence.", "The gap depends on the order: in r²SCAN and on the same k-points, another state, with a net moment of 2.0 μB per formula unit, has a gap that is 0.10 eV narrower.", "Without a U, the gap in r²SCAN of a compound with moments on an open d shell can be several times too narrow.", "By the formula's charges, its Ir has four 5d electrons, and in an octahedron spin–orbit coupling usually leaves such an ion with no moment (J = 0). So the real crystal may well have no moments on Ir, and no order of them. In our tests K₂OsBr₆ and Ba₂YIrO₆ kept their moments even with the coupling, though both are really non-magnetic (Warzanowski et al., doi:10.1103/PhysRevB.108.125120, 2023; and Hammerath et al., arXiv:1707.06027, 2017)."]}, "run_times": {"relaxation_and_ground_state": ["The learned potential PET-MAD, first guess at the structure, which DFT may not use (8 atoms): 17 s on 4 vCPUs (AMD EPYC).", "Our DFT code, r²SCAN single point, 7 runs (spin-polarised): from 11 s (8 atoms, 4×4×4 k-mesh) to 52 s (16 atoms, 100 k-points, light settings) on 4 vCPUs (Intel Xeon), summing to 3.5 min.", "Our DFT code, r²SCAN single point (8 atoms, 9×9×9 k-mesh, spin-polarised): 11 s on 16 vCPUs (AMD EPYC).", "Our DFT code, r²SCAN relaxation (8 atoms, 320 k-points, spin-polarised, 5 steps): 45 s on 16 vCPUs (Intel Xeon).", "Our DFT code, r²SCAN single point, 7 runs (light settings): from 7 s (8 atoms, 6×6×6 k-mesh) to 37 s (8 atoms, 256 k-points, spin-polarised) on 4 vCPUs (Intel Xeon), summing to 2.0 min.", "Our DFT code, r²SCAN single point, 13 runs (spin-polarised): from 9 s (16 atoms, 100 k-points, light settings) to 55 s (32 atoms, 64 k-points, light settings) on 16 vCPUs (Intel Xeon), summing to 4.9 min.", "Our DFT code, r²SCAN relaxation, 10 runs (spin-polarised): from 7 s (16 atoms, 72 k-points, 2 steps) to 5.1 min (32 atoms, 40 k-points, 37 steps) on 16 vCPUs, summing to 10 min.", "Our DFT code, r²SCAN single point with band energies, 3 runs (32 atoms, spin-polarised): from 48 s (24 k-points, bands at 14 k-points) to 2.6 min (72 k-points, bands at 156 k-points) on 16 vCPUs (Intel Xeon), summing to 4.4 min.", "Our DFT code, r²SCAN+SOC single point with band energies (32 atoms, 24 k-points, bands at 14 k-points): 1.8 min on 16 vCPUs (Intel Xeon).", "Together these used 6.4 vCPU-hours."]}}